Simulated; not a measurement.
{"step": "CH2NH2* → CH2* + NH2*", "face": "HfN(100)", "about": "Part of a network of reactions for the thermal atomic layer deposition of HfN on itself. The slab was cut from the crystal at rev-vdW-DF2's lattice (a = 4.529 Å), and is 6.9 Å thick, with its lowest 50% of atoms held and Hf and N outermost. In rev-vdW-DF2 it had the lowest surface energy of 6 endings with the film's own formula, of 6 low-index faces that aren't polar, each in its smallest cell. In rev-vdW-DF2's tests of this slab with Cl, CO and an adatom, a finer k-mesh than the energies' moved an energy of adsorption by up to 0.02 eV (1.1%), a wider cell (where the site was the same) by 0.01 eV (0.6%), and more held layers by 0.07 eV (3.0%), where the percentages are of those energies' mean size. Its low work function can bring the program's warning of density in the vacuum, but 7.5 Å more vacuum moved the energies of NH₃, NH₂ and Br by at most 0.001 eV (0.1% of their binding). Vibrations are taken on a rigid slab, so by the reduced mass the stretch of a bond to one of its N, other than H's, can be a quarter or more too low.", "method": "Plane-wave PAW DFT in our DFT code. rev-vdW-DF2 made the structures and vibrations, from starts that learned potentials proposed, and r²SCAN+rVV10, optB88-vdW and RPBE are single points on those structures. optB88-vdW is close kin to rev-vdW-DF2, so their agreement shows little, and RPBE has no dispersion, so it binds large fragments too weakly. A star marks what is adsorbed. Each fragment is alone in its cell on a clean face, where a film that grows is crowded and rough. Energies are electronic, with no zero-point energy unless they say so. The slab is Hf40N40, with its lowest 40 atoms held, in a cell of 1.03 nm² by 22.5 Å, with a dipole correction. Its k-mesh is 2×2 shifted for structures and 3×3 for energies, which are extrapolated from a Gaussian smearing of 0.2 eV. Each energy had a search for lower electronic states. rev-vdW-DF2's also tested for a magnet, and the other methods have spin only where it found one. Wavenumbers are with the slab held still, so by the reduced mass the stretch of a bond to one of its atoms is too low, by up to about half where that atom is much the lighter. Reactants and products are each at their lowest found, and apart, from runs that aren't among those timed here. Atoms count as bonded within 1.22 times the sum of their covalent radii plus 0.1 Å, and hollows of different stacking aren't told apart.", "search": "The learned potential PET-MAD began 18 scans and 40 guesses with the bonds half made, and refined the lowest, which it also tried at 24 other places. Another learned potential climbed from 32 copies of the lowest tops. DFT tried 1 of the lowest paths, and a lower one may exist. Moves between sites and conformers are taken to be faster than the step. One calculator jumped between all these structures, which is the likely cause of any warning on its trajectory's energy.", "known_errors": ["Against 15 barriers of small molecules on Ru, Rh, Ir and NiAl, derived from measurements (three are those of functionals that match molecular beams, one of them RPBE), the mean absolute error was 0.41 eV (46% of the mean size) in rev-vdW-DF2, 0.50 (55%) in r²SCAN+rVV10, 0.35 (39%) in optB88-vdW and 0.16 (18%) in RPBE. On average rev-vdW-DF2 put the 7 from the gas 0.56 eV (77%) too low, the 5 splittings on the surface 0.29 eV (31%) too low and the 3 recombinations 0.28 eV (22%) too high. In rev-vdW-DF2, 29 differences between them of over 0.2 eV (0.87 on average) were 58% off, and 86% had the right sign. So rev-vdW-DF2 missed our pass mark (0.2 eV and 25%, with differences under 50% off and 85% right in sign). RPBE met it. Trends between faces are barely tested. No measured case had a halogen, a precursor or a large ligand, or was on Mo or a silicide.", "A random 162 steps were searched again on PET-MAD alone, about three times as hard and from another seed. In rev-vdW-DF2 its top was over 0.1 eV lower (about 14% of a typical barrier) in 24, and that much higher in 11. Only 10 of the lower ones were converged saddles that lead to the products, and those were at most 0.5 eV lower.", "As a test of the program alone, VASP made r²SCAN+rVV10 single points on the same structures for 1099 steps of smaller fragments without spin. Its barriers differed from our DFT code's by a mean 0.004 eV (0.6% of their mean size), and by at most 0.03."], "outcome": "The top is a saddle that was converged on DFT's forces, with a negative curvature along its mode. DFT relaxations from its two sides gave the structures before and after it. Those could stop at 0.05 eV/Å, so either may be a shelf and no true minimum.", "top_above_the_reactants_eV": {"rev-vdW-DF2": 1.12, "r²SCAN+rVV10": 1.01, "optB88-vdW": 1.01, "RPBE": 1.0, "range": "0.12 eV, 12% of their mean size (0.11 eV without RPBE)"}, "reaction_energy_eV": {"rev-vdW-DF2": -0.17, "r²SCAN+rVV10": -0.47, "optB88-vdW": -0.29, "RPBE": -0.17, "range": "0.30 eV, 109% of their mean size (0.30 eV without RPBE)", "signs": "agree"}, "rates": {"about": "By transition-state theory, at kT/h over the highest in free energy of the top and the two sides, with no tunnelling, diffusion or count of equivalent paths. Where two fragments meet, a constant is per site, and is to be multiplied by both coverages. The adsorbate's atoms vibrate harmonically on a rigid slab, with imaginary modes and those under 50 cm⁻¹ raised to that, which understates the entropy of what is loosely bound.", "°C": [200, 300, 400], "forward": {"rev-vdW-DF2_zero_point_change_to_the_top_eV": -0.18, "rev-vdW-DF2_prefactor_over_the_top_at_300_°C_per_s": "5.3e+13", "log10_rate_constant_per_s": {"rev-vdW-DF2": [3.6, 5.5, 6.8], "r²SCAN+rVV10": [4.7, 6.4, 7.6], "optB88-vdW": [4.7, 6.4, 7.6], "RPBE": [4.8, 6.5, 7.7], "range": [1.2, 1.0, 0.9], "range_without_RPBE": [1.1, 0.9, 0.8]}}, "backward": {"rev-vdW-DF2_zero_point_change_to_the_top_eV": -0.05, "rev-vdW-DF2_prefactor_over_the_top_at_300_°C_per_s": "5.3e+13", "log10_rate_constant_per_s": {"rev-vdW-DF2": [0.5, 2.9, 4.6], "r²SCAN+rVV10": [-1.6, 1.2, 3.1], "optB88-vdW": [0.4, 2.8, 4.5], "RPBE": [1.7, 3.9, 5.4], "range": [3.3, 2.7, 2.3], "range_without_RPBE": [2.1, 1.7, 1.5]}}}, "in_rev-vdW-DF2": {"apart": {"CH2NH2*": "C to 1 Hf; N to 1 Hf", "CH2*": "C to 2 Hf", "NH2*": "N to 2 Hf"}, "along_the_path": {"before": {"eV_against_the_top_on_the_structures_mesh": -1.1, "parting_C1–N4_Å": 1.54, "bonded": "C to 1 Hf; N to 1 Hf"}, "top": {"eV_against_the_top_on_the_structures_mesh": 0.0, "parting_C1–N4_Å": 2.35, "bonded": "C to 1 Hf; N to 1 Hf"}, "after": {"eV_against_the_top_on_the_structures_mesh": -1.39, "parting_C1–N4_Å": 3.47, "bonded": "C to 2 Hf; N to 2 Hf"}}, "at_the_top": {"bonds_to_the_slab_Å": {"C1–Hf(s)": [2.22], "N4–Hf(s)": [2.16]}, "own_bonds_Å": {"C1–H2": 1.1, "C1–H3": 1.1, "N4–H5": 1.02, "N4–H6": 1.02}, "bader_charge_e": -1.0, "bader_charges_e": {"C1": -0.48, "H2": -0.02, "H3": -0.02, "N4": -1.14, "H5": 0.33, "H6": 0.33}, "work_function_eV": {"clean": 2.87, "with_it": 3.01}, "d_band_centre_of_the_bonded_atoms_when_clean_eV": 1.44, "moment_of_the_cell_μB": 0.4, "largest_move_of_a_slab_atom_Å": 0.24, "wavenumbers_cm-1": "332i 104 111 129 338 413 449 454 519 543 600 813 1323 1500 2934 2999 3391 3478", "structure_Å": "C1 0.00 0.00 2.26; H2 0.26 -0.85 2.91; H3 -0.31 0.84 2.90; N4 -2.23 -0.75 2.24; H5 -2.05 -1.56 2.83; H6 -2.59 -0.01 2.84; Hf(s) 0.52 0.16 0.10; Hf(s) -2.52 -0.85 0.10"}}, "run_times": ["a search for a fragment's poses with the learned potential PET-MAD (86 atoms): 142 s on 16 vCPUs (AMD EPYC).", "a search for a step's saddles with the learned potential PET-MAD (86 atoms): 863 s on 16 vCPUs (AMD EPYC).", "rev-vdW-DF2 search for a saddle and its ends in our DFT code, with the learned potential PET-MAD choosing the steps (86 atoms): 1,651 s on 16 vCPUs (Intel Xeon).", "rev-vdW-DF2 relaxation of a slab in our DFT code (80 atoms): 41 s on 16 vCPUs (AMD EPYC).", "rev-vdW-DF2 single point on a slab in our DFT code, with a search for lower electronic states, 3 runs (80 to 86 atoms): 29 to 808 s each on 16 vCPUs (AMD EPYC).", "r²SCAN+rVV10 single point on a slab in our DFT code, with a search for lower electronic states, 2 runs (80 to 86 atoms): 399 to 582 s each on 16 vCPUs (AMD EPYC, Intel Xeon).", "optB88-vdW single point on a slab in our DFT code, with a search for lower electronic states, 2 runs (80 to 86 atoms): 164 to 1,108 s each on 16 vCPUs (Intel Xeon).", "RPBE single point on a slab in our DFT code, with a search for lower electronic states, 2 runs (80 to 86 atoms): 51 to 373 s each on 16 vCPUs (AMD EPYC).", "searches for saddles and their ends with a learned potential, and not DFT (86 atoms): 23 s on one shared H100.", "rev-vdW-DF2 force constants of an adsorbate by finite differences in our DFT code (86 atoms): 935 s on 16 vCPUs (Intel Xeon)."]}